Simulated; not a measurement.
{"formula": "Ce3CuGeS7", "space_group": "P6_3", "property": "lattice thermal conductivity", "of": {"temperature_K": 300}, "method": {"name": "the phonons' Boltzmann equation with three-phonon, four-phonon and isotope scattering but none by spins, and wave-like tunnelling between branches, on forces from r²SCAN", "program": "The DFT code, phono3py 4.13 and FourPhonon 1.3, with our own scripts for the force constants", "known_error": "In our test of r²SCAN near 300 K on 44 crystals that are bonded in three dimensions, it lay typically 13% above single crystals' measured values and 50% above polycrystals', and one in ten was off by a factor of 2. None of those was a metal or a magnet, or held hydrogen."}, "notes": ["The crystal is taken as perfectly ordered, and any mixing of its elements on one kind of site, as in a solid solution, would usually lower the conductivity, and greatly if their masses differ widely.", "The conductivity is a mean over directions, for the perfect lattice as it is at 0 K, whether or not that survives to this temperature.", "The force constants were fitted to the forces in 58 randomly displaced supercells, with Born charges found by perturbation theory with PBEsol+U, on the crystal as relaxed in that, with a U of 4 eV on Ce.", "The forces are those of the ferromagnetic state that was calculated, at 0 K. Heat that the spins carry is left out, and so is their scattering of phonons. That scattering would lower the lattice's part, above all where the spins are disordered. In our test at 300 K, MnF₂, MnO and MnTe, and NiO and Fe₂O₃ with a U, came out at 0.7 to 1.4 times their measured conductivities, but Cr₂O₃ at 3.4 times.", "The strongest bonds set the cubic forces' share, which says little of a loosely held atom.", "The carriers' medians are weighted by the heat that each mode carries, and that of the free path needn't be the product of the other two. These medians follow whichever modes still carry the heat, so more scattering can raise them.", "Branches are counted from the lowest at each wavevector.", "The phonons' mesh has 275 wavevectors, and a listed mode's share of the heat is that of all its equivalent wavevectors together. The modes nearest Γ also stand for the longer waves that the mesh misses, so their shares, and those of the lowest frequencies, depend on the mesh.", "Tunnelling between branches is in the conductivity, and is left out of the shares of the heat and of the medians.", "An element's sites are numbered in the order in which the structure lists them.", "The heat capacity and the diffusivity too are the vibrations' alone.", "Wavevectors q are in the reciprocal axes of the conventional cell.", "The remaining notes are on the crystal's structure and ground state.", "r²SCAN leaves the 4f electron of trivalent Ce at the Fermi level, which can make an insulator a metal. A partly filled 4f shell has several states in r²SCAN, and a calculation can end in one that is up to 0.1 eV per atom above the lowest.", "r²SCAN can choose the wrong magnetic order, or give one to a crystal that really has none."], "caution": "Some of these results are doubtful; see the notes after them.", "structure": {"cell": {"a": 10.253, "c": 5.893}, "sites": [["Ce", "6c", 0.1285, 0.3569, 0], ["Cu", "2a", 0, 0, 0.032], ["Ge", "2b", "1/3", "2/3", 0.4169], ["S", "2b", "1/3", "2/3", 0.7883], ["S", "6c", 0.0896, 0.249, 0.5203], ["S", "6c", 0.1057, 0.5836, 0.2678]], "relaxed_in": "r²SCAN", "starting_structure": "a calculated one from the Materials Project"}, "values": {"conductivity_W_per_m_K": 2.3, "conductivity_by_axis_W_per_m_K": {"a": 2.0, "b": 2.0, "c": 2.7}, "isotopically_pure_conductivity_W_per_m_K": 2.3, "conductivity_in_100_nm_grains_W_per_m_K": 1.4, "conductivity_by_axis_within_one_100_nm_grain_W_per_m_K": {"a": 1.3, "b": 1.3, "c": 1.8}, "frequency_below_which_heat_is_carried_in_100_nm_grains_cm-1": {"50%": 42, "90%": 101}, "percent_of_heat_by_the_lowest_three_branches_in_100_nm_grains": 73, "lattice_thermal_diffusivity_mm2_per_s": 1.3, "isochoric_heat_capacity_MJ_per_m3_K": 1.7, "heat_carriers": {"median_free_path_nm": 52, "median_speed_km_per_s": 2.4, "median_lifetime_ps": 17, "percent_of_heat_capacity_that_carries_half_the_heat": 0.43}, "frequency_below_which_heat_is_carried_cm-1": {"50%": 36, "90%": 72}, "percent_of_heat_by_frequency_cm-1": {"0 to 40": 56, "40 to 60": 26, "60 to 80": 9, "80 to 100": 2, "100 to 120": 3, "over 120": 4}, "percent_of_heat_by_branch": {"1": 28, "2": 28, "3": 26, "4": 3, "5": 2, "6": 2, "7 to 72": 10}, "modes_that_carry_the_most_heat": [{"branch": 3, "at": "q = (1/5, 0, 0)", "equivalent_wavevectors": 6, "frequency_cm-1": 35, "speed_km_per_s": 4.3, "lifetime_ps": 28, "percent_of_heat": 8.6}, {"branch": 3, "at": "q = (1/5, 0, 1/11)", "equivalent_wavevectors": 12, "frequency_cm-1": 42, "speed_km_per_s": 4.3, "lifetime_ps": 17, "percent_of_heat": 7.9}, {"branch": 2, "at": "q = (1/5, 0, 1/11)", "equivalent_wavevectors": 12, "frequency_cm-1": 25, "speed_km_per_s": 2.5, "lifetime_ps": 35, "percent_of_heat": 5.8}, {"branch": 1, "at": "q = (1/5, 0, 1/11)", "equivalent_wavevectors": 12, "frequency_cm-1": 22, "speed_km_per_s": 2.4, "lifetime_ps": 38, "percent_of_heat": 5.6}, {"branch": 1, "at": "q = (1/5, 0, 0)", "equivalent_wavevectors": 6, "frequency_cm-1": 20, "speed_km_per_s": 2.6, "lifetime_ps": 46, "percent_of_heat": 5.2}, {"branch": 3, "at": "q = (0, 0, 1/11)", "equivalent_wavevectors": 2, "frequency_cm-1": 22, "speed_km_per_s": 4.3, "lifetime_ps": 73, "percent_of_heat": 4.8}, {"branch": 2, "at": "q = (1/5, 0, 0)", "equivalent_wavevectors": 6, "frequency_cm-1": 21, "speed_km_per_s": 2.6, "lifetime_ps": 42, "percent_of_heat": 4.5}, {"branch": 2, "at": "q = (1/5, 0, 2/11)", "equivalent_wavevectors": 12, "frequency_cm-1": 34, "speed_km_per_s": 2.4, "lifetime_ps": 22, "percent_of_heat": 2.5}], "heat_capacity_weighted_anharmonic_linewidth_percent_of_frequency": 1.7, "cubic_forces_at_classical_thermal_displacements_percent_of_harmonic": 18, "four_phonon_percent_of_heat_carrying_phonons_scattering": 5, "tunnelling_percent_of_conductivity": 7}, "ground_state": {"method": "r²SCAN", "program": "dft", "energy_above_hull_meV_per_atom": 0, "magnetic_order": "ferromagnetic", "kind_of_order_is_decided_in_this_method": false}, "notes_on_the_results": {"notes": ["The conductivity would be 5% higher without four-phonon scattering, and unchanged in the relaxation-time approximation.", "Our own correction for the longest sound waves, which phono3py's mesh samples poorly, gives 17% of the conductivity.", "The grains' walls are taken to scatter every phonon. The conductivity in grains includes 0.15 W/(m K) of tunnelling, which was calculated again with the walls' scattering added to the modes' widths. The values by axis within one grain include tunnelling.", "Tunnelling isn't calculated again for the mean values without four-phonon scattering and with one isotope of each element, but is held at 0.15 W/(m K).", "By the fitted force constants, the lowest optical mode at Γ is 51 cm⁻¹, moving the atoms mostly perpendicular to c, with 79% of its kinetic energy on Ce and 15% on S (11% on S2); and the lowest mode of the waves that double the cell, at M, is 43 cm⁻¹, moving the atoms mostly perpendicular to c, with 63% of its kinetic energy on Ce, 22% on S (13% on S2) and 10% on Cu. A mode can be low because its atoms are heavy, so these shares needn't show which atom is held most loosely.", "The fitted force constants give no imaginary phonon.", "Its stability wasn't tested further by a spectrum from frozen waves.", "The remaining notes are on the crystal's structure and ground state.", "The magnetic order is undecided, since the runs disagree on how the lowest states rank.", "Beside the open 4f shell of trivalent Ce, the gap in r²SCAN usually opens at the 4f levels, and one of this size was typically a third of HSE06's in our tests."]}, "run_times": {"this_property": ["Drawing of randomly displaced supercells: 2 s on 4 vCPUs (AMD EPYC).", "r²SCAN single point, 62 runs (spin-polarised): from 1.8 min (72 atoms, 3 k-points) to 30 min (120 atoms, 12 k-points) on 16 vCPUs (AMD EPYC), summing to 6.9 h.", "PBEsol+U single point, 4 runs (24 atoms, spin-polarised): from 56 s (16 k-points, light settings) to 6.9 min (36 k-points) on 4 vCPUs (AMD EPYC), summing to 12 min.", "PBEsol+U single point (24 atoms, 112 k-points, spin-polarised): 2.6 min on 16 vCPUs (AMD EPYC).", "PBEsol+U search for the lowest filling of the orbitals, 2 runs (24 atoms, 12 k-points, spin-polarised, light settings): 99 s to 2.1 min each on 4 vCPUs (AMD EPYC).", "PBEsol+U relaxation (24 atoms, 36 k-points, spin-polarised, 7 steps): 5.5 min on 16 vCPUs (AMD EPYC).", "PBEsol+U single point with band energies, 3 runs (24 atoms, 112 k-points, spin-polarised): from 78 s (bands at 14 k-points) to 2.3 min (bands at 37 k-points) on 16 vCPUs (AMD EPYC), summing to 5.7 min.", "PBEsol+U DFPT permittivity and Born charges with their ground state (24 atoms, 45 k-points, 288-point k-mesh for the field's response in a reduced basis, spin-polarised): 10 min on 32 vCPUs (Intel Xeon).", "phono3py and FourPhonon, phonon Boltzmann transport with three-phonon scattering and randomly sampled four-phonon processes, after a fit of force constants to given forces (24 atoms, 275 three-phonon q-points): 3.9 min on 16 vCPUs (AMD EPYC).", "Together these used 121 vCPU-hours."]}}